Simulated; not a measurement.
{"material": "amorphous Y₄₅Ta₂₄Ti₂₂Sc₉ oxide", "nominal_atomic_percent": {"O": 64.91, "Sc": 3.16, "Ta": 8.42, "Ti": 7.72, "Y": 15.79}, "how_its_cells_were_made": "The learned potential PET-MAD-S 1.6 cooled 6 melts of about 101 atoms (starting temperature 3700 to 4400 K) at 81 to 96 K/ps, with its pressure corrected to DFT's, to 45% of their starting temperature, and then to 300 K in a few ps. VASP, in r²SCAN+rVV10 without spin, then relaxed each glass's atoms and volume at 0 K. Springs kept the hot anions from pairing. So fast a quench leaves more disorder than a real glass has, and the composition may really crystallise or unmix.", "cell": "Number 1 of 6. One cell's values scatter about the glass's.", "atoms_in_the_cell": {"O": 67, "Sc": 3, "Ta": 9, "Ti": 8, "Y": 16}, "structure": {"method": "A learned potential's quench, last relaxed in r²SCAN+rVV10 by our DFT code.", "cubic_cell_side_angstrom": 10.887, "positions_angstrom": {"O": [[10.39, 10.84, 10.18], [7.25, 9.31, 0.94], [0.27, 4.77, 4.02], [2.98, 5.79, 7.6], [7.25, 10.46, 5.67], [1.9, 6.18, 2.81], [0.6, 0.7, 6.6], [1.67, 7.13, 5.34], [10.58, 2.74, 9.23], [4.35, 3.62, 6.52], [9.78, 2.21, 0.67], [2.66, 8.81, 3.01], [9.68, 9.23, 5.25], [7.75, 8.67, 3.4], [10.44, 5.61, 7.43], [6.66, 5.04, 3.57], [3.18, 2.82, 9.28], [9.06, 5.14, 9.43], [2.83, 9.65, 5.6], [0.72, 2.63, 2.33], [5.07, 10.57, 1.3], [8.88, 3.34, 3.62], [0.02, 4.81, 1.22], [7.27, 7.1, 9.75], [4.02, 4.69, 3.01], [4.13, 0.69, 4.3], [2.33, 3.11, 4.27], [6.99, 9.85, 9.0], [1.03, 3.46, 7.11], [6.7, 2.75, 5.21], [6.0, 1.18, 7.41], [6.99, 0.25, 3.2], [5.4, 4.03, 8.63], [5.67, 2.52, 2.57], [9.16, 3.37, 6.31], [4.66, 8.84, 7.52], [6.85, 5.21, 6.47], [1.27, 4.8, 9.71], [3.4, 1.23, 7.11], [1.18, 9.14, 0.58], [9.32, 0.95, 5.09], [4.82, 0.88, 9.74], [1.49, 1.68, 10.8], [7.56, 4.01, 1.23], [5.14, 7.9, 2.03], [5.18, 6.47, 8.6], [2.47, 3.85, 0.98], [7.41, 1.06, 0.06], [2.66, 0.25, 1.93], [8.03, 2.95, 8.68], [1.06, 7.48, 8.98], [9.44, 10.54, 2.42], [9.05, 0.63, 7.79], [5.03, 3.48, 0.31], [10.41, 7.28, 2.59], [8.78, 5.97, 4.65], [1.98, 10.05, 8.8], [10.31, 9.15, 7.92], [5.34, 8.94, 4.34], [5.2, 8.7, 10.32], [7.96, 6.86, 1.46], [7.43, 7.82, 7.23], [0.93, 0.43, 3.93], [5.57, 5.76, 0.55], [4.84, 6.56, 5.58], [2.96, 6.89, 0.25], [9.91, 8.03, 10.58]], "Sc": [[7.75, 1.44, 6.49], [9.14, 8.62, 1.65], [9.03, 1.37, 9.72]], "Ta": [[6.15, 10.6, 10.51], [0.47, 9.29, 9.65], [7.91, 4.23, 5.08], [2.59, 10.52, 3.89], [4.98, 5.38, 7.07], [4.6, 2.26, 8.09], [5.7, 4.3, 1.99], [1.82, 4.15, 2.77], [6.43, 7.49, 0.56]], "Ti": [[10.08, 10.49, 6.64], [8.57, 10.31, 4.27], [9.57, 3.89, 8.18], [0.45, 3.23, 0.21], [0.54, 6.59, 4.06], [6.12, 8.23, 8.46], [6.13, 9.62, 2.8], [1.26, 5.08, 7.87]], "Y": [[2.51, 8.22, 7.27], [3.64, 1.8, 0.59], [1.54, 1.49, 8.43], [4.52, 2.8, 4.49], [4.99, 10.47, 6.09], [0.45, 0.49, 1.56], [9.25, 7.21, 8.54], [3.64, 5.04, 10.15], [3.77, 7.11, 3.76], [0.85, 6.68, 0.39], [3.37, 8.99, 0.88], [7.08, 7.39, 5.13], [7.05, 4.55, 9.98], [8.0, 1.88, 2.1], [0.2, 2.41, 5.03], [9.11, 5.26, 2.44]]}}, "density": {"method": "The volume that VASP's r²SCAN+rVV10 gave after the learned potential's quench.", "known_error": "It was 4% from the measured density (root mean square) in 45 oxide glasses and dense films.", "g_per_cm3": 5.97}, "thermal_conductivity": {"method": "Calculated by the harmonic theory of Allen and Feldman, in r²SCAN+rVV10 without spin, by our plane-wave PAW DFT code. That relaxed the cell's atoms again at its volume, to 0.003 eV/Å, and found its force constants by perturbation theory, at 500 eV and Γ. They were interpolated to 4×4×4 wavevectors, with the long-ranged forces of the Born charges. A mode's diffusivity sums its couplings to the others by the heat flux, and we gave that sum's delta function a Gaussian's standard deviation of 1.1 meV, which is four spacings of the lower half of the modes. The modes have Bose–Einstein statistics, and the structure is frozen at every temperature. Anharmonicity, the long free paths of sound waves, any electrons' heat and a film's interfaces are left out.", "known_error": "It usually reads low, and it failed its check on films. For about 55 bulk oxide glasses at room temperature, it gave a median 0.8 of the measured value, and 0.65 to 1.1 for eight in ten. About a quarter of those were measured as diffusivities, which we multiplied by our own heat capacities. For 19 oxide and nitride films the median was 0.8 too, but that range was 0.5 to 1.6, and it predicted the changes between one laboratory's films no better than assuming none. In–Zn and In–Ga–Zn oxides read 0.45 to 0.75, and no oxide of Hf or Zr could be checked. Other temperatures are nearly unchecked, and the cold values can be much lower still, as Si₃N₄'s was at 100 K.", "at_300_k_w_per_m_k": 0.893, "along_x_y_and_z_at_300_k_w_per_m_k": [0.892, 0.881, 0.905], "by_temperature_w_per_m_k": {"100 K": 0.44, "150 K": 0.615, "200 K": 0.741, "250 K": 0.83, "300 K": 0.893, "400 K": 0.971, "500 K": 1.01, "600 K": 1.04}}, "dielectric_response": {"method": "Perturbation theory in r²SCAN+rVV10 by our DFT code, on a shifted 2×2×2 mesh, with the ions' part from the harmonic modes at Γ. One soft mode can dominate that part in a cell.", "known_error": "These weren't themselves checked against measurements. In 356 oxide cells both constants were a median 2% above those of a method in VASP, whose static constant erred by about 25% against measured oxides. That one was 1.6 to 1.8 times too high for five of nine films with much La or Zr, and only 0.4 to 0.6 of the four highest measured constants, those of Nb₂O₅, SrTa₂O₆, LaLuO₃ and a bismuth borate.", "electronic_dielectric_constant": 4.44, "static_dielectric_constant": 23.0, "mean_born_charges_e": {"O": -2.45, "Sc": 3.91, "Ta": 5.83, "Ti": 4.48, "Y": 3.99}}, "run_times": ["r²SCAN+rVV10 relaxation, perturbation theory with a field and Allen–Feldman sums in our DFT code (103 atoms): 621 s on 16 vCPUs (AMD EPYC)."]}